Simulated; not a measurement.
{"material": "amorphous Si₆₀Mg₄₀ oxynitride with 44% N", "family": "silicate glasses and oxynitrides", "design": {"base": "Si", "second": "Mg", "second_percent": 40, "third": null, "third_percent": 0, "fourth": null, "fourth_percent": 0, "nitrogen": 44}, "nominal_atomic_percent": {"Mg": 17.3, "N": 24.96, "O": 31.77, "Si": 25.96}, "method": "One cell of this glass, which learned potentials quenched from the melt and DFT then relaxed. One cell's values scatter about the glass's. Springs kept the hot anions from pairing. So fast a quench leaves more disorder than a real glass has, and the composition may really crystallise or unmix. VASP then calculated the cells in r²SCAN+rVV10 at one k-point, without spin. A cell counts as relaxed if no force is over 0.15 eV/Å. A learned potential proposes how the ions follow a strain or a field, and directions in which it slides are pinned. That can leave one cell's modulus a fifth too high. The moduli are Voigt's averages, an upper bound. Neighbours are counted within 1.32 times the cation's usual distance to its three nearest anions, and their means are over the cations. The mean bond length averages each kind of bond's median. The formation energy is from the elements' crystals and molecules, whose runs had their own cutoff and k-meshes, with no correction. The electrons' responses are plain r²SCAN's. The spectrum is of independent electrons on a finer mesh, with the empty bands raised by HSE06's shift. Tauc's line is fitted where α is 30,000 to 200,000 per cm, and no gap is given where it ends well below the cells' lowest transitions. The index is at 633 nm, from ε∞ in a finite field, with that spectrum's dispersion.", "check_against_measurements": {"summary": "Against measurements on dense films and bulk glasses of oxides and oxynitrides, this method's mean error, and its root-mean-square error in a change, were: density 1% low and 5% (45 cases); Young's modulus 18% low and 21% (29 cases); index 1% high and 3% (34 cases); dielectric constant κ 3% low and 37% (76 cases); Tauc gap 13% low and 23% (31 cases, and 1 with no value). Over amorphous materials of all sorts, they were 1% high and 2% for 50 bond lengths, and 1% high and 13% for 53 coordination numbers. No formation energy or thermal conductivity was compared.", "properties": {"density": {"bar": "met", "least_change_taken_as_resolved": "12%"}, "Young's modulus": {"bar": "missed, with an error in a change of 21% (23% among films), against a bar of 11% and 64% for predicting no change", "least_change_taken_as_resolved": "26%"}, "refractive index": {"bar": "missed, with an error in a change of 4.1% among films, against a bar of 3.5% and 19% for predicting no change", "least_change_taken_as_resolved": "7%"}, "dielectric constant κ": {"bar": "missed, with an error in a change of 37% (45% among films), against a bar of 15% and 90% for predicting no change", "least_change_taken_as_resolved": "45%"}, "Tauc gap": {"bar": "missed, with an error in a change of 23%, against a bar of 9% and 39% for predicting no change", "least_change_taken_as_resolved": "26%"}, "mean bond length": {"bar": "missed, with an error in a change of 2.7% among films, against a bar of 2% and 22% for predicting no change", "least_change_taken_as_resolved": "4%"}, "mean coordination number": {"bar": "missed, with an error in a change of 13% (15% among films), against a bar of 10% and 69% for predicting no change", "least_change_taken_as_resolved": "17%"}}}, "atoms_in_the_cell": {"Mg": 18, "N": 26, "O": 33, "Si": 27}, "density_g_per_cm3": 2.727, "youngs_modulus_gpa": 132.205, "mean_coordination": 4.178, "mean_bond_length_angstrom": 1.84, "formation_energy_ev_per_atom": -2.099, "bulk_modulus_gpa": 93.804, "shear_modulus_gpa": 52.251, "failures": [], "structure_from_the_learned_potential": {"cubic_cell_side_angstrom": 10.84, "positions_angstrom": {"Mg": [[6.585, 9.065, 3.137], [8.235, 3.475, 0.671], [0.535, 6.556, 2.543], [9.345, 10.621, 4.631], [0.793, 8.24, 0.128], [2.375, 6.383, 5.535], [9.042, 2.391, 6.108], [10.762, 4.163, 8.8], [5.324, 6.253, 8.232], [4.307, 1.946, 4.363], [6.606, 0.169, 5.871], [7.741, 5.713, 4.265], [8.026, 7.278, 7.306], [4.928, 4.294, 2.281], [4.281, 10.801, 8.107], [1.439, 10.233, 8.947], [2.215, 2.043, 6.306], [9.374, 1.667, 9.359]], "N": [[2.013, 9.026, 4.981], [0.498, 1.691, 1.503], [3.1, 0.576, 1.149], [5.228, 1.001, 0.033], [6.935, 3.454, 9.799], [6.571, 3.462, 6.862], [5.765, 4.68, 4.225], [9.915, 1.611, 4.144], [4.262, 7.029, 5.269], [2.052, 8.1, 2.069], [0.01, 8.119, 3.935], [5.025, 2.264, 2.507], [7.549, 5.587, 8.458], [1.353, 4.408, 1.445], [1.444, 5.441, 4.071], [5.764, 6.533, 10.26], [4.658, 8.712, 0.954], [3.877, 3.595, 0.63], [8.064, 5.422, 0.598], [1.024, 10.62, 2.889], [6.422, 1.814, 4.657], [8.338, 3.804, 4.778], [10.367, 9.692, 6.147], [7.599, 0.835, 9.47], [4.245, 4.508, 8.11], [10.164, 3.832, 2.571]], "O": [[1.077, 8.26, 8.98], [1.545, 2.595, 3.828], [1.543, 3.511, 7.492], [2.279, 6.111, 7.768], [4.037, 2.675, 6.16], [6.474, 7.145, 3.678], [6.08, 7.675, 7.113], [8.718, 7.07, 5.435], [6.118, 10.45, 7.65], [10.07, 3.2, 10.555], [3.436, 10.066, 9.648], [10.174, 7.271, 0.93], [8.522, 0.533, 6.442], [8.916, 6.626, 2.935], [5.863, 9.419, 5.003], [10.44, 0.362, 8.421], [2.264, 0.187, 7.228], [0.882, 10.192, 0.048], [4.308, 6.309, 2.554], [7.839, 2.486, 2.364], [2.992, 6.32, 0.392], [8.442, 9.202, 3.761], [0.678, 7.25, 6.479], [1.902, 4.468, 9.738], [8.473, 9.338, 8.152], [7.431, 7.989, 1.146], [10.527, 6.018, 8.577], [3.132, 0.592, 4.931], [6.453, 9.175, 9.89], [3.972, 9.331, 6.693], [5.073, 1.898, 8.455], [9.115, 3.206, 7.948], [6.708, 0.027, 2.529]], "Si": [[1.425, 9.039, 3.34], [0.861, 6.943, 8.09], [6.08, 8.017, 0.132], [5.128, 8.327, 5.959], [2.657, 4.682, 0.362], [7.024, 5.427, 10.105], [2.595, 4.551, 8.227], [1.432, 0.279, 1.234], [9.522, 10.39, 7.359], [1.067, 4.137, 3.222], [4.193, 1.974, 1.053], [2.829, 10.199, 5.882], [0.507, 1.39, 3.228], [6.222, 1.798, 9.722], [9.175, 7.831, 4.075], [3.53, 7.424, 1.526], [7.162, 10.17, 8.838], [8.643, 6.836, 1.278], [9.039, 2.95, 3.486], [4.172, 10.388, 0.217], [6.658, 3.468, 5.102], [5.151, 6.312, 4.059], [4.94, 3.181, 7.395], [6.488, 1.516, 2.943], [0.477, 8.534, 5.543], [0.109, 3.279, 1.112], [7.608, 3.932, 8.174]]}}, "structure_relaxed_by_dft": {"cubic_cell_side_angstrom": 10.833, "positions_angstrom": {"Mg": [[6.588, 9.054, 3.145], [8.219, 3.461, 0.676], [0.541, 6.562, 2.544], [9.329, 10.618, 4.623], [0.781, 8.246, 0.125], [2.374, 6.375, 5.552], [9.1, 2.4, 6.116], [10.744, 4.164, 8.804], [5.317, 6.256, 8.242], [4.288, 1.975, 4.353], [6.596, 0.173, 5.864], [7.733, 5.705, 4.268], [8.032, 7.273, 7.308], [4.951, 4.304, 2.251], [4.276, 10.794, 8.094], [1.444, 10.224, 8.94], [2.203, 2.042, 6.296], [9.376, 1.655, 9.373]], "N": [[2.022, 9.018, 4.97], [0.501, 1.697, 1.505], [3.09, 0.581, 1.13], [5.223, 1.002, 0.026], [6.93, 3.448, 9.791], [6.557, 3.467, 6.862], [5.761, 4.667, 4.211], [9.932, 1.615, 4.162], [4.26, 7.019, 5.269], [2.048, 8.099, 2.056], [0.012, 8.108, 3.931], [5.026, 2.266, 2.491], [7.542, 5.588, 8.462], [1.351, 4.419, 1.446], [1.44, 5.448, 4.081], [5.751, 6.522, 10.268], [4.651, 8.707, 0.944], [3.879, 3.601, 0.617], [8.042, 5.405, 0.622], [1.024, 10.614, 2.88], [6.406, 1.809, 4.651], [8.335, 3.794, 4.79], [10.376, 9.701, 6.133], [7.594, 0.828, 9.444], [4.236, 4.507, 8.125], [10.168, 3.823, 2.583]], "O": [[1.066, 8.259, 8.974], [1.565, 2.602, 3.828], [1.534, 3.504, 7.486], [2.267, 6.11, 7.774], [4.024, 2.689, 6.154], [6.465, 7.136, 3.668], [6.087, 7.665, 7.112], [8.713, 7.057, 5.438], [6.112, 10.431, 7.636], [10.059, 3.202, 10.552], [3.437, 10.055, 9.634], [10.166, 7.265, 0.933], [8.518, 0.546, 6.436], [8.905, 6.613, 2.936], [5.854, 9.413, 4.997], [10.443, 0.372, 8.409], [2.269, 0.186, 7.22], [0.879, 10.19, 0.041], [4.302, 6.296, 2.544], [7.844, 2.476, 2.377], [2.984, 6.32, 0.38], [8.438, 9.192, 3.765], [0.673, 7.247, 6.475], [1.877, 4.459, 9.734], [8.478, 9.327, 8.135], [7.429, 7.982, 1.144], [10.498, 6.018, 8.57], [3.129, 0.597, 4.917], [6.458, 9.16, 9.878], [3.969, 9.321, 6.691], [5.063, 1.888, 8.44], [9.115, 3.203, 7.951], [6.707, 0.02, 2.524]], "Si": [[1.423, 9.033, 3.334], [0.847, 6.941, 8.084], [6.074, 8.01, 0.131], [5.128, 8.314, 5.959], [2.652, 4.686, 0.359], [7.018, 5.423, 10.108], [2.587, 4.546, 8.227], [1.423, 0.285, 1.23], [9.524, 10.39, 7.344], [1.075, 4.144, 3.227], [4.185, 1.976, 1.043], [2.835, 10.191, 5.869], [0.519, 1.393, 3.23], [6.22, 1.791, 9.708], [9.171, 7.818, 4.076], [3.526, 7.42, 1.517], [7.161, 10.153, 8.822], [8.634, 6.824, 1.283], [9.041, 2.947, 3.5], [4.171, 10.381, 0.214], [6.655, 3.457, 5.104], [5.143, 6.298, 4.056], [4.93, 3.186, 7.394], [6.48, 1.508, 2.942], [0.485, 8.531, 5.536], [0.112, 3.284, 1.117], [7.603, 3.932, 8.168]]}}, "run_times": ["melt and quench on the learned potential PET-MAD-S 1.6 (with VASP's single points, to correct its pressure), 6 runs (97 to 104 atoms): 6,224 to 9,276 s each on 4 vCPUs (AMD EPYC).", "r²SCAN+rVV10 relaxation in VASP, 6 runs (97 to 104 atoms): 316 to 969 s each on 16 vCPUs (AMD EPYC).", "r²SCAN response to a field in VASP, 4 runs (97 to 104 atoms): 588 to 2,348 s each on 16 vCPUs (AMD EPYC).", "r²SCAN+rVV10 force constants in VASP, 4 runs (97 to 104 atoms): 449 to 1,016 s each on 16 vCPUs (AMD EPYC, Intel Xeon).", "r²SCAN+rVV10 elastic constants in VASP, 6 runs (97 to 104 atoms): 409 to 961 s each on 16 vCPUs (AMD EPYC).", "HSE06 levels in VASP, 4 runs (97 to 104 atoms): 154 to 231 s each on 16 vCPUs (AMD EPYC).", "r²SCAN optical spectrum in VASP, 4 runs (97 to 104 atoms): 314 to 668 s each on 16 vCPUs (AMD EPYC, Intel Xeon)."]}